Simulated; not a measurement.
{"formula": "Pd3In7", "space_group": "Im-3m", "property": "surface energy and work function", "of": {"face": "(1 1 0)", "terminations": ["In, with Pd at 1.02 Å beneath it as cut", "Pd, with In at 0.16 Å beneath it as cut"]}, "method": {"name": "r²SCAN on a slab", "program": "dft", "known_error": "In our r²SCAN tests, work functions were 0.2 eV too low on average and up to 0.7 (37 faces of 16 crystals), and five elements' mean surface energies within 21% of measurement; compounds' are untested."}, "notes": ["The surface stress is rough: in our test on one face of a metal, it went from 0.8 to 1.9 N/m with the mesh and the thickness.", "The slab's two sides differ, so its energy and stress are their means, and any pair of numbers is in the order of the terminations.", "The slab is bare and stoichiometric. A learned potential (PET-OMat) chose its cut and starting positions, from which r²SCAN relaxed it, with its middle held. A reconstruction may have been missed, and no other thickness was tried."], "values": {"mean_surface_energy_J_per_m2": 0.92, "work_function_eV": [4.03, 4.26], "mean_tensile_surface_stress_averaged_over_directions_N_per_m": 0.3, "outer_atoms_move_out_from_slab_middle_A": [{"In": -0.32}, {"Pd": -0.21}]}, "structure": {"cell": {"a": 9.502}, "sites": [["Pd", "12e", 0.3482, 0, 0], ["In", "12d", 0.25, 0, 0.5], ["In", "16f", 0.1618, 0.1618, 0.1618]], "relaxed_in": "r²SCAN", "starting_structure": "a calculated one from the Materials Project", "slab": {"atoms": 40, "thickness_A": 13.4, "surface_cell": {"a": 8.23, "b": 8.23, "gamma": 109.5}}}, "ground_state": {"method": "r²SCAN", "program": "dft", "energy_above_hull_meV_per_atom": 0, "magnetic_order": "none"}, "notes_on_the_results": {"notes": ["The cut breaks 12.5 Pd–In (2.78 Å), 9.4 In–In (2.90 to 3.36 Å) and 3.1 Pd–Pd (2.88 Å) bonds per nm², for the two new faces together.", "Another cut of this face gives 0.91 J/m²."]}, "run_times": {"this_property": ["The learned potential PET-OMat, first guess at the structure, which DFT may not use (20 atoms): 10 s on 4 vCPUs (AMD EPYC).", "The learned potential PET-OMat, screening and relaxations of candidate slabs, 3 runs (at most 112 atoms): from 68 s (1 face) to 4.5 min (7 faces) on 16 vCPUs (AMD EPYC), summing to 6.9 min.", "r²SCAN relaxation in a fixed cell, 6 runs (cell with vacuum): from 59 s (40 atoms, 25 k-points, 4 steps) to 2.6 min (60 atoms, 16 k-points, 7 steps) on 16 vCPUs (AMD EPYC), summing to 8.8 min.", "r²SCAN single point, 9 runs: from 35 s (20 atoms, 490 k-points) to 2.7 min (20 atoms, 600 k-points) on 16 vCPUs, summing to 12 min.", "Together these used 7.3 vCPU-hours.", "These runs were for 6 cuts of its faces together."]}}